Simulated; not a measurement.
{"formula": "Cu2HfTe2S", "space_group": "C2/m", "property": "point defect", "of": {"defect": "Nb on Hf's site"}, "method": {"name": "HSE06 supercell at one k-point, with the atoms held where r²SCAN left them after a search in PBEsol, and corrected for its size", "program": "VASP 6.6.1, with our DFT code for the band gap and the permittivities, and pydefect 0.10.1 for the correction", "known_error": "Twenty donors' levels were 0.13 eV from measured ones on average, but the eight deeper than 0.1 eV were 0.3 off and the worst 1.2; those tests had no host whose gap r²SCAN closes."}, "notes": ["Charges from +1 to −3 were calculated, in a supercell of 48 atoms whose images lie 10.8 Å apart. There, at one mean-value k-point, away from Γ, VASP relaxed 22 defect structures with PBEsol, and then, with r²SCAN, the best at each charge that the defect held. A relaxation stops, often at its first step in the second functional, once it is predicted to gain under 4 meV more in the first or 8 meV in the second, and that gain is counted. One that runs out of steps may have up to 50 meV left. The size correction (after Kumagai and Oba) uses a static permittivity of 10 to 26 by axis, from our DFT code's perturbation theory with r²SCAN. That functional gives this crystal a direct gap of only 0.38 eV, so the permittivity is a rough one, from a coarse k-mesh that avoids the points of high symmetry.", "Where Nb has a partly filled d or f shell, its levels are less sure, since its structures and spins come from semilocal functionals, and a hybrid too can misplace such a shell.", "Only the nearest neighbours are listed, so longer bonds may be left out.", "The remaining notes are on the crystal's structure and ground state.", "r²SCAN puts Cu's and Ag's filled d levels too high, so such a compound's gap is typically 0.6 to 1.1 eV too narrow, and can close."], "values": {"host_band_gap_eV": 0.4, "stable_charges": [0], "transition_levels": []}, "structure": {"cell": {"a": 20.422, "b": 3.977, "c": 7.238, "beta": 103.85}, "sites": [["Cu", "4i", 0.0536, 0, 0.1445], ["Cu", "4i", 0.2872, 0, 0.5806], ["Hf", "4i", 0.3565, 0, 0.9692], ["Te", "4i", 0.0689, 0, 0.7899], ["Te", "4i", 0.2511, 0, 0.2164], ["S", "4i", 0.403, 0, 0.6972]], "relaxed_in": "r²SCAN", "starting_structure": "a calculated one from the Open Quantum Materials Database"}, "ground_state": {"method": "r²SCAN", "program": "our DFT code", "energy_above_hull_meV_per_atom": 53, "magnetic_order": "none"}, "notes_on_the_results": {"notes": ["VASP then ran HSE06 on three of the defect's structures and on the perfect cell, with the atoms held. Those are the states that were stable in r²SCAN or might become so, with any other spin that lay lowest in PBEsol but that neither of the two could hold, and the hybrid hasn't tested any other charge. The valence-band top is the perfect cell's highest level, moved by r²SCAN's step from its k-point to the true top, and the gap of 0.4 eV is HSE06's by our DFT code. Spin–orbit coupling is left out, and may narrow that gap by up to a few tenths of an eV.", "The defect is neutral at every Fermi level, with no level found in the gap. No positive state was found to be stable in the gap (though the crossing (+1/0) lies only 0.12 eV inside the valence band). No negative state was found to be stable in the gap (though the crossing (0/−1) lies only 0.32 eV inside the conduction band).", "Counting from the valence-band top, the study from r²SCAN's energies, in the same gap, has (+1/0) at 0.04 eV.", "At a charge of 0, with one unpaired electron and 87% of the atoms' spin on one Nb, it has 1 S at 2.34 Å, 1 Cu at 2.81 Å and 5 Te at 2.84 to 3.11 Å, where Hf had 1 S at 2.38 Å, 1 Cu at 2.83 Å and 5 Te at 2.84 to 3.11 Å."]}, "run_times": {"this_property": ["Our DFT code, r²SCAN single point, 2 runs (12 atoms): 11 s (36 k-points) and 32 s (150 k-points) on 4 vCPUs (Intel Xeon).", "Our DFT code, r²SCAN single point with band energies, 2 runs (12 atoms, 96 k-points): 9 s (bands at 31 k-points) and 17 s (bands at 138 k-points) on 16 vCPUs (Intel Xeon).", "Our DFT code, r²SCAN single point with band energies, 4 runs (12 atoms): from 24 s (96 k-points, bands at 13 k-points) to 30 s (96 k-points, bands at 26 k-points) on 4 vCPUs (Intel Xeon), summing to 1.8 min.", "Our DFT code, HSE06 single point with band energies, 3 runs (12 atoms, 80 k-points): from 5.5 min (bands at 2 k-points) to 8.9 min (bands at 10 k-points) on 16 vCPUs (Intel Xeon), summing to 21 min.", "Our DFT code, HSE06 single point (12 atoms, 80 k-points): 3.6 min on 16 vCPUs (Intel Xeon).", "Our DFT code, r²SCAN DFPT permittivity and Born charges with their ground state (12 atoms, 36 k-points): 6.4 min on 16 vCPUs (Intel Xeon).", "Our DFT code, r²SCAN DFPT Γ-point phonons with their ground state (12 atoms, 36 k-points): 25 min on 16 vCPUs (Intel Xeon).", "pydefect, finite-size charge corrections, 29 runs: 1 to 3 s each on 4 vCPUs (AMD EPYC), summing to 69 s.", "Its runs, timed or not, include those on the perfect crystal, and the semilocal search for the defect's structures."]}}